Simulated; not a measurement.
{"formula": "NiIr2Ga3", "space_group": "P4/mmm", "property": "plasma frequency and Fermi velocity", "method": {"name": "r²SCAN", "program": "The DFT code and BoltzTraP2 26.3.1", "known_error": "In our tests on 28 metals, its plasma frequencies missed the measured ones by 13% in the median and were mostly too high, most of all in the magnets Fe and FeSn, at 1.7 and 2.6 times the measured."}, "notes": ["BoltzTraP2 interpolated the bands from 1496 irreducible k-points. The sums over the Fermi surface are at 300 K, without spin–orbit coupling. The plasma frequency is Drude's, unscreened. All electrons are taken to have one mean free path λ, which isn't calculated. Correlations that make electrons heavier are left out."], "structure": {"cell": {"a": 2.953, "c": 9.109}, "sites": [["Ni", "1a", 0, 0, 0], ["Ir", "2g", 0, 0, 0.3274], ["Ga", "1d", 0.5, 0.5, 0.5], ["Ga", "2h", 0.5, 0.5, 0.1524]], "relaxed_in": "r²SCAN", "starting_structure": "a calculated one from the Alexandria database"}, "values": {"plasma_frequency_eV": 4.81, "rms_fermi_velocity_1e5_m_per_s": 6.14, "resistivity_times_mean_free_path_1e-16_ohm_m2": 13.9, "lowest_plasma_frequency_eV": 4.66, "highest_plasma_frequency_eV": 5.11, "resistivity_times_mean_free_path_along_best_axis_1e-16_ohm_m2": 12.2, "resistivity_times_mean_free_path_along_worst_axis_1e-16_ohm_m2": 14.9}, "ground_state": {"method": "r²SCAN", "program": "dft", "energy_above_hull_meV_per_atom": 37, "magnetic_order": "none"}, "notes_on_the_results": {"notes": ["The plasma frequency is 4.66 eV in the ab plane and 5.11 along c, with a root mean square of 4.81. On their own k-mesh, these sums have 0.31 states per eV and atom at the Fermi level.", "The resistivity times λ is 14.9 × 10⁻¹⁶ Ω m² in the ab plane and 12.2 along c, with a harmonic mean of 13.9."]}, "run_times": {"this_property": ["r²SCAN single point with band energies, 5 runs (6 atoms, 588 k-points): from 10 s (bands at 105 k-points) to 16 s (bands at 320 k-points) on 4 vCPUs (AMD EPYC), summing to 71 s.", "r²SCAN single point with band energies, 2 runs (6 atoms, 588 k-points): 9 s (bands at 576 k-points) and 12 s (bands at 1,496 k-points) on 16 vCPUs (AMD EPYC).", "BoltzTraP2, band interpolation and Boltzmann transport, 4 runs (6 atoms, 5 bands): from 10 s (105 irreducible k-points) to 21 s (1,496 irreducible k-points) on 4 vCPUs (Intel Xeon), summing to 53 s.", "Together these used 14 vCPU-minutes."]}}